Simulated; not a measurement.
{"formula": "Ag2AuNpO6", "space_group": "C2/m", "property": "effective masses", "method": {"name": "r²SCAN without spin–orbit coupling or phonons, as the bare bands' conductivity masses, averaged over each edge's carriers at 300 K", "program": "The DFT code and BoltzTraP2 26.3.1", "known_error": "We have no test on f bands, whose masses depend strongly on the functional."}, "notes": ["A carrier's mass is the harmonic mean over directions.", "The distance to the next band is the least at one k-point, among the states within 0.1 eV of the edge.", "In reality an actinide's 5f bands are much changed by spin–orbit coupling and by correlation, which are left out, so the figures for any edge that is made of them are only a rough guide.", "Coordinates of k are in the reciprocal axes of the conventional cell.", "The remaining notes are on the crystal's structure and ground state.", "Where empty 5f levels set the gap, that in r²SCAN can be far narrower than a hybrid functional's, and we haven't tested it against measurement."], "caution": "Some of these results are doubtful; see the notes after them.", "structure": {"cell": {"a": 10.663, "b": 5.697, "c": 4.963, "beta": 111.95}, "sites": [["Ag", "4i", 0.2265, 0, 0.7032], ["Au", "2a", 0, 0, 0], ["Np", "2d", 0, 0.5, 0.5], ["O", "4i", 0.3383, 0, 0.1874], ["O", "8j", 0.0831, 0.235, 0.3104]], "relaxed_in": "r²SCAN", "starting_structure": "a calculated one from the Alexandria database"}, "values": {"electron_mass_mₑ": 2.0, "electron_masses_by_direction_mₑ": {"along b": 1.3, "along c": 1.5, "normal to the bc plane": 34}, "electron_density_of_states_mass_mₑ": 3.3, "effective_density_of_conduction_states_at_300_K_per_cm3": 1.5e+20, "conduction_bottom_at": "zone-boundary point k = (0, 0, 0.5)", "distance_to_the_next_conduction_band_eV": 0.05, "hole_mass_mₑ": 2.3, "hole_masses_by_direction_mₑ": {"at 15° from [101]": 1.6, "along b": 1.9, "at 20° from c": 7.2}, "hole_density_of_states_mass_mₑ": 2.6, "effective_density_of_valence_states_at_300_K_per_cm3": 1e+20, "valence_top_at": "Γ", "distance_to_the_next_valence_band_eV": 0.39}, "ground_state": {"method": "r²SCAN", "program": "dft", "energy_above_hull_meV_per_atom": 31, "magnetic_order": "none"}, "notes_on_the_results": {"notes": ["The gap of these bands, 0.30 eV, is well under HSE06's with spin–orbit coupling, 1.43, so their edges may be other states than the real ones, or have other shapes."]}, "run_times": {"this_property": ["r²SCAN single point with band energies, 5 runs (10 atoms, 160 k-points): from 6 s (bands at 121 k-points) to 27 s (bands at 271 k-points) on 16 vCPUs, summing to 85 s.", "BoltzTraP2, band interpolation and Boltzmann transport (10 atoms, 4 bands, 647 irreducible k-points): 13 s on 4 vCPUs (AMD EPYC).", "Together these used 24 vCPU-minutes."]}}